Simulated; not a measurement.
{"formula": "Zr3NiAl3Ge2", "space_group": "P-62m", "property": "electric field gradients and quadrupole couplings", "method": {"name": "r²SCAN", "program": "our DFT code", "known_error": "In our tests on 74 crystals, 83 quadrupole couplings of various elements lay typically 10% from the measured ones, and within 25% four times in five, though small ones can be far off."}, "notes": ["The gradients are for atoms at rest. Vzz is the tensor's principal value of largest size. A coupling is the size of eQVzz/h, for the isotope's tabulated quadrupole moment Q (Stone, IAEA, INDC(NDS)-0833, 2021).", "The gradient at Ni is less sure than the known error says. In our repeats of gradients over 0.3 × 10²¹ V/m² that passed our other checks, our DFT code's and VASP's sizes differed by over a quarter at 17 of 48 sites of Ni and 12 of 44 of Ir, against 4% of all others."], "caution": "Some of these results are doubtful; see the notes after them.", "structure": {"cell": {"a": 6.755, "c": 3.843}, "sites": [["Zr", "3f", 0.392, 0, 0], ["Ni", "1a", 0, 0, 0], ["Al", "3g", 0.7656, 0, 0.5], ["Ge", "2d", "1/3", "2/3", 0.5]], "relaxed_in": "r²SCAN", "starting_structure": "a calculated one from the Alexandria database"}, "values": {"sites": {"Zr": {"Vzz_1e21_V_per_m2": 1.65, "asymmetry": 0.56, "isotope": "91Zr", "quadrupole_coupling_size_MHz": 7.04, "highest_NQR_line_MHz": 2.0}, "Ni": {"Vzz_1e21_V_per_m2": -3.07, "asymmetry": 0.0, "isotope": "61Ni", "quadrupole_coupling_size_MHz": 12.0, "highest_NQR_line_MHz": 6.01}, "Al": {"Vzz_1e21_V_per_m2": -1.64, "asymmetry": 0.7, "Vzz_axis": "along c", "isotope": "27Al", "quadrupole_coupling_size_MHz": 5.8, "highest_NQR_line_MHz": 1.61}, "Ge": {"Vzz_1e21_V_per_m2": -5.63, "asymmetry": 0.0, "isotope": "73Ge", "quadrupole_coupling_size_MHz": 26.7, "highest_NQR_line_MHz": 4.45}}}, "ground_state": {"method": "r²SCAN", "program": "our DFT code", "energy_above_hull_meV_per_atom": 29, "magnetic_order": "none"}, "notes_on_the_results": {"notes": ["By Löwdin's projections, Al's p orbital along the axis of Vzz holds 0.90 electrons, and the two across it 0.73 each on average. These counts move charge from anions to cations, so they compare only between sites with like neighbours, and to about 0.03 electron. In our tests an imbalance of under 0.2 electron followed the gradient poorly.", "At Zr, Ni and Ge, a coarser mesh of k-points may change the gradient by up to a quarter, or by 0.04 × 10²¹ V/m² where it is small."]}, "run_times": {"this_property": ["Our DFT code, r²SCAN single point with electric field gradients (9 atoms, 3,024 k-points): 20 s on 16 vCPUs (AMD EPYC).", "Our DFT code, r²SCAN single point with electric field gradients (9 atoms, 1,700 k-points): 40 s on 4 vCPUs (AMD EPYC).", "Our DFT code, r²SCAN single point (9 atoms, 832 k-points): 29 s on 4 vCPUs (AMD EPYC).", "Together these used 9.9 vCPU-minutes."]}}